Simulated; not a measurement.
{"formula": "PdSBrCl", "space_group": "P-1", "property": "effective masses", "method": {"name": "r²SCAN+rVV10 without spin–orbit coupling or phonons, as the bare bands' conductivity masses, averaged over each edge's carriers at 300 K", "program": "The DFT code and BoltzTraP2 26.3.1", "known_error": "In our tests against HSE06 with spin–orbit coupling, r²SCAN's mean masses were 8% off for the electrons of 12 semiconductors and 13% off for the holes of nine, which were mostly too light."}, "notes": ["A carrier's mass is the harmonic mean over directions.", "The distance to the next band is the least at one k-point, among the states within 0.1 eV of the edge.", "Coordinates of k are in the reciprocal axes of the conventional cell.", "The remaining notes are on the crystal's structure and ground state.", "In our tests on compounds of Rh, Ir, Pd, Pt or Au with oxygen or a halogen, the gap in r²SCAN+rVV10 was typically 30 to 50% narrower than HSE06's, which may itself be too wide."], "caution": "Some of these results are doubtful; see the notes after them.", "structure": {"cell": {"a": 4.02, "b": 6.502, "c": 7.931, "alpha": 69.07, "beta": 78.87, "gamma": 78.23}, "sites": [["Pd", "2i", 0.2545, 0.2556, 0.0001], ["S", "2i", 0.1284, 0.4849, 0.1701], ["Br", "2i", 0.1708, 0.7034, 0.5742], ["Cl", "2i", 0.3878, 0.0368, 0.802]], "relaxed_in": "r²SCAN+rVV10", "starting_structure": "a calculated one, made by putting other elements into a structure from the Materials Project or the Crystallography Open Database and relaxing it with the learned potential PET-OMat"}, "values": {"electron_mass_mₑ": 1.2, "electron_masses_by_direction_mₑ": {"at 13° from [1−10]": 0.55, "at 6° from c": 1.6, "at 26° from a": 8.6}, "electron_density_of_states_mass_mₑ": 3.4, "effective_density_of_conduction_states_at_300_K_per_cm3": 1.6e+20, "conduction_bottom_at": "near k = (−0.43, 0.11, 0.1)", "distance_to_the_next_conduction_band_eV": 0.0, "hole_mass_mₑ": 2.5, "hole_masses_by_direction_mₑ": {"at 10° from [11−1]": 1.1, "at 20° from b": 5.7, "at 27° from a": 9.6}, "hole_density_of_states_mass_mₑ": 5.1, "effective_density_of_valence_states_at_300_K_per_cm3": 2.9e+20, "valence_top_at": "zone-boundary point k = (0.5, 0.5, 0.5)", "distance_to_the_next_valence_band_eV": 0.01}, "ground_state": {"method": "r²SCAN+rVV10", "program": "dft", "energy_above_hull_meV_per_atom": 18, "magnetic_order": "none"}, "notes_on_the_results": {"notes": ["A check of the slopes at some points suggests that the interpolation makes the holes about 8% too heavy."]}, "run_times": {"this_property": ["r²SCAN+rVV10 single point with band energies, 5 runs (8 atoms, 60 k-points): from 5 s (bands at 151 k-points) to 8 s (bands at 320 k-points) on 16 vCPUs (Intel Xeon), summing to 35 s.", "r²SCAN+rVV10 single point with band energies (8 atoms, 60 k-points, bands at 1 k-point): 14 s on 4 vCPUs (Intel Xeon).", "BoltzTraP2, band interpolation and Boltzmann transport (8 atoms, 5 bands, 650 irreducible k-points): 19 s on 4 vCPUs (Intel Xeon).", "Together these used 12 vCPU-minutes."]}}